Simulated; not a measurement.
{"formula": "Zr10MnBi5", "space_group": "I422", "property": "altermagnetism and spin splitting", "method": {"name": "r²SCAN", "program": "dft", "known_error": "Its classing of a given order agreed with a second analysis for all 137 antiferromagnets in our tests, so it is as sure as the calculated order and structure."}, "notes": ["The values leave out spin–orbit coupling.", "The remaining notes are on the crystal's structure and ground state.", "r²SCAN can give a metal moments that are too large, or that the real one lacks, and can choose the wrong order."], "values": {"is_altermagnet": false, "largest_spin_moment_within_a_sphere_μB": 3.77}, "structure": {"cell": {"a": 11.385, "c": 5.659}, "sites": [["Zr", "4c", 0, 0.5, 0], ["Zr", "16k", 0.076, 0.2181, 0.2391], ["Mn", "2a", 0, 0, 0], ["Bi", "2b", 0, 0, 0.5], ["Bi", "8j", 0.1644, 0.6644, 0.25]], "relaxed_in": "r²SCAN", "starting_structure": "a calculated one, made by putting other elements into a structure from the Materials Project or the Crystallography Open Database and relaxing it with the learned potential PET-OMat"}, "ground_state": {"method": "r²SCAN", "program": "dft", "energy_above_hull_meV_per_atom": 0, "magnetic_order": "antiferromagnetic"}, "notes_on_the_results": {"notes": ["In the calculated order, spins are parallel out to 5.66 Å, and opposed in all of the Mn–Mn pairs at 8.53 Å and in none at 11.32 Å. The real crystal's pattern can be another.", "It isn't an altermagnet, since a translation takes one spin's atoms to the other's, which makes the two spins' bands the same at every k-point. None of the orders that were searched is one."]}}